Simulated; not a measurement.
{"material": "amorphous La₀.₉B₀.₁O₁.₅ on 4H-SiC", "family": "amorphous insulators on GaN and silicon carbide", "design": {"channel": "4H-SiC", "host": "La", "guest": "B", "share": 0.1, "nitrogen": 0}, "what": "one periodic stack of amorphous La₀.₉B₀.₁O₁.₅ and 4H-SiC(0001), with two interfaces", "formula": "La31B3C120H24O63Si120", "method": "Quenched from the melt with the learned potential PET-MAD, and partly relaxed in r²SCAN with the channel's inner planes held. The barriers use this stack's line-up, HSE06 edges for the channel, and dielectric-dependent PBE0 edges for the vibrating glass. The channel is two mirrored halves, whose backs are capped with hydrogen and face each other across a gap.", "check_against_measurements": {"summary": "Barriers for holes were compared with 18 photoemission values from three groups, mostly of simple oxides on GaN. A change of insulator within one group's values was 0.63 eV off, against 1.03 eV for predicting no change, but among the metal oxides alone it was hardly better than predicting no change. Barriers for electrons failed the same check (1.6 eV off, no better than no change), and oxynitrides, the interface's own dipole and the other properties are unchecked.", "properties": {"barrier for holes": {"bar": "missed, with an error in a change of 0.63 eV, where 0.5 was allowed and predicting no change gives 1.03", "least_change_taken_as_resolved": "0.65 eV"}}, "failed": {"barrier for electrons": "an error in a change of 1.63 eV, against a bar of 0.50 and 1.60 for predicting no change"}}, "known_limit": "Against 12 measured cases on GaN and SiC, ten of this method's conduction edges were within about 0.8 eV, as often high as low. MgO's was about 3 eV too low, and that of an oxide of Al and Ti 1.5 eV too high. So a change in the barrier for electrons between insulators was no better than predicting none.", "caveats": ["By our own rule, a cell is partly crystallised if its cations' strongest Bragg peak is over half a perfect crystal's. Glassy ones have 0.15 to 0.4 of it, and some lie between.", "The hybrid's gaps of these glasses can miss those of real films by about 2 eV either way. Silica's is 9.9 eV against a measured 8.9 (Afanas'ev and Stesmans, 2000), and MgO's barriers on GaN are 2.3 eV for holes and 0.1 for electrons, against a measured 1.2 and 2.8 (Supardan and colleagues, 2019)."], "quench_ps": 13.8, "partly_crystallised": false, "strongest_bragg_peak_of_the_cations": 0.333, "barriers_ev": {"electrons": -0.442, "holes": 2.446}, "r2scan_gap_at_one_k_point_ev": 2.131, "largest_force_left_ev_angstrom": 0.068, "structure_from_learned_potential": {"lattice_angstrom": [[9.228, 5.328, 0.0], [-9.228, 5.328, 0.0], [0.0, 0.0, 45.61]], "sites_fractional": [["Si", 0.0019, 0.499, 0.599], ["Si", 0.168, 0.8324, 0.6028], ["Si", 0.9975, 0.0026, 0.601], ["Si", 0.163, 0.3355, 0.5985], ["Si", 0.3359, 0.6645, 0.601], ["Si", 0.3291, 0.1664, 0.6029], ["Si", 0.497, 0.4964, 0.6016], ["Si", 0.6668, 0.8324, 0.6016], ["Si", 0.501, 0.9981, 0.6024], ["Si", 0.6673, 0.3329, 0.6005], ["Si", 0.8343, 0.6695, 0.6017], ["Si", 0.8371, 0.1735, 0.5979], ["C", 0.1686, 0.6676, 0.5877], ["C", 0.3334, 0.0003, 0.5889], ["C", 0.1655, 0.1679, 0.5875], ["C", 0.3331, 0.4987, 0.5866], ["C", 0.5007, 0.8329, 0.5876], ["C", 0.4981, 0.3305, 0.5878], ["C", 0.666, 0.6653, 0.5878], ["C", 0.8315, 0.0011, 0.587], ["C", 0.6655, 0.1655, 0.587], ["C", 0.8346, 0.5021, 0.5875], ["C", 0.0019, 0.8356, 0.5882], ["C", 0.0006, 0.3361, 0.584], ["Si", 0.1672, 0.6673, 0.5459], ["Si", 0.3332, 0.0001, 0.5466], ["Si", 0.1668, 0.1667, 0.5458], ["Si", 0.3336, 0.5, 0.5454], ["Si", 0.5002, 0.8334, 0.546], ["Si", 0.4992, 0.3325, 0.5461], ["Si", 0.6664, 0.6663, 0.5461], ["Si", 0.8327, 0.9997, 0.5455], ["Si", 0.6657, 0.166, 0.5455], ["Si", 0.8333, 0.5006, 0.5457], ["Si", 0.0005, 0.8337, 0.5462], ["Si", 0.0002, 0.334, 0.544], ["C", 0.1667, 0.5, 0.5319], ["C", 0.3333, 0.8333, 0.5319], ["C", 0.1667, 1.0, 0.5319], ["C", 0.3333, 0.3333, 0.5319], ["C", 0.5, 0.6667, 0.5319], ["C", 0.5, 0.1667, 0.5319], ["C", 0.6667, 0.5, 0.5319], ["C", 0.8333, 0.8333, 0.5319], ["C", 0.6667, 1.0, 0.5319], ["C", 0.8333, 0.3333, 0.5319], ["C", 0.0, 0.6667, 0.5319], ["C", 0.0, 0.1667, 0.5319], ["Si", 0.1667, 0.5, 0.4904], ["Si", 0.3333, 0.8333, 0.4904], ["Si", 0.1667, 1.0, 0.4904], ["Si", 0.3333, 0.3333, 0.4904], ["Si", 0.5, 0.6667, 0.4904], ["Si", 0.5, 0.1667, 0.4904], ["Si", 0.6667, 0.5, 0.4904], ["Si", 0.8333, 0.8333, 0.4904], ["Si", 0.6667, 1.0, 0.4904], ["Si", 0.8333, 0.3333, 0.4904], ["Si", 0.0, 0.6667, 0.4904], ["Si", 0.0, 0.1667, 0.4904], ["C", 0.1667, 0.6667, 0.4766], ["C", 0.3333, 0.0, 0.4766], ["C", 0.1667, 0.1667, 0.4766], ["C", 0.3333, 0.5, 0.4766], ["C", 0.5, 0.8333, 0.4766], ["C", 0.5, 0.3333, 0.4766], ["C", 0.6667, 0.6667, 0.4766], ["C", 0.8333, 0.0, 0.4766], ["C", 0.6667, 0.1667, 0.4766], ["C", 0.8333, 0.5, 0.4766], ["C", 0.0, 0.8333, 0.4766], ["C", 0.0, 0.3333, 0.4766], ["Si", 0.1667, 0.6667, 0.4352], ["Si", 0.3333, 0.0, 0.4352], ["Si", 0.1667, 0.1667, 0.4352], ["Si", 0.3333, 0.5, 0.4352], ["Si", 0.5, 0.8333, 0.4352], ["Si", 0.5, 0.3333, 0.4352], ["Si", 0.6667, 0.6667, 0.4352], ["Si", 0.8333, 0.0, 0.4352], ["Si", 0.6667, 0.1667, 0.4352], ["Si", 0.8333, 0.5, 0.4352], ["Si", 0.0, 0.8333, 0.4352], ["Si", 0.0, 0.3333, 0.4352], ["C", 1.0, 0.5, 0.4215], ["C", 0.1667, 0.8333, 0.4215], ["C", 0.0, 0.0, 0.4215], ["C", 0.1667, 0.3333, 0.4215], ["C", 0.3333, 0.6667, 0.4215], ["C", 0.3333, 0.1667, 0.4215], ["C", 0.5, 0.5, 0.4215], ["C", 0.6667, 0.8333, 0.4215], ["C", 0.5, 1.0, 0.4215], ["C", 0.6667, 0.3333, 0.4215], ["C", 0.8333, 0.6667, 0.4215], ["C", 0.8333, 0.1667, 0.4215], ["Si", 1.0, 0.5, 0.38], ["Si", 0.1667, 0.8333, 0.38], ["Si", 0.0, 0.0, 0.38], ["Si", 0.1667, 0.3333, 0.38], ["Si", 0.3333, 0.6667, 0.38], ["Si", 0.3333, 0.1667, 0.38], ["Si", 0.5, 0.5, 0.38], ["Si", 0.6667, 0.8333, 0.38], ["Si", 0.5, 1.0, 0.38], ["Si", 0.6667, 0.3333, 0.38], ["Si", 0.8333, 0.6667, 0.38], ["Si", 0.8333, 0.1667, 0.38], ["C", 0.1667, 0.6667, 0.3662], ["C", 0.3333, 0.0, 0.3662], ["C", 0.1667, 0.1667, 0.3662], ["C", 0.3333, 0.5, 0.3662], ["C", 0.5, 0.8333, 0.3662], ["C", 0.5, 0.3333, 0.3662], ["C", 0.6667, 0.6667, 0.3662], ["C", 0.8333, 0.0, 0.3662], ["C", 0.6667, 0.1667, 0.3662], ["C", 0.8333, 0.5, 0.3662], ["C", 0.0, 0.8333, 0.3662], ["C", 0.0, 0.3333, 0.3662], ["H", 0.1667, 0.6667, 0.3427], ["H", 0.3333, 0.0, 0.3427], ["H", 0.1667, 0.1667, 0.3427], ["H", 0.3333, 0.5, 0.3427], ["H", 0.5, 0.8333, 0.3427], ["H", 0.5, 0.3333, 0.3427], ["H", 0.6667, 0.6667, 0.3427], ["H", 0.8333, 0.0, 0.3427], ["H", 0.6667, 0.1667, 0.3427], ["H", 0.8333, 0.5, 0.3427], ["H", 0.0, 0.8333, 0.3427], ["H", 0.0, 0.3333, 0.3427], ["Si", 0.0024, 0.5023, 0.9985], ["Si", 0.1689, 0.8457, 0.0009], ["Si", 0.9977, 0.9998, 0.0006], ["Si", 0.1656, 0.3331, 0.9975], ["Si", 0.335, 0.6745, 0.9986], ["Si", 0.3437, 0.177, 0.9999], ["Si", 0.5045, 0.5031, 0.9983], ["Si", 0.6678, 0.8331, 0.9995], ["Si", 0.4974, 0.0075, 0.0018], ["Si", 0.674, 0.3351, 0.0005], ["Si", 0.8368, 0.6649, 0.0002], ["Si", 0.8274, 0.1617, 0.9991], ["C", 0.1681, 0.6726, 0.0125], ["C", 0.3338, 0.0074, 0.0153], ["C", 0.169, 0.169, 0.0124], ["C", 0.3339, 0.5029, 0.0113], ["C", 0.5018, 0.8374, 0.013], ["C", 0.5076, 0.3405, 0.0138], ["C", 0.6691, 0.6678, 0.013], ["C", 0.8319, 0.9995, 0.0138], ["C", 0.6677, 0.1678, 0.0148], ["C", 0.8382, 0.5016, 0.0141], ["C", 0.9985, 0.8346, 0.0144], ["C", 0.9989, 0.3322, 0.0119], ["Si", 0.1668, 0.6675, 0.0546], ["Si", 0.3332, 0.0015, 0.0559], ["Si", 0.1672, 0.1673, 0.0546], ["Si", 0.3332, 0.5003, 0.0541], ["Si", 0.5003, 0.8337, 0.0549], ["Si", 0.5014, 0.3348, 0.0551], ["Si", 0.6669, 0.6666, 0.0549], ["Si", 0.8328, 0.9998, 0.0552], ["Si", 0.6672, 0.167, 0.0556], ["Si", 0.8344, 0.5002, 0.0553], ["Si", 0.9995, 0.8333, 0.0555], ["Si", 0.9998, 0.333, 0.0543], ["C", 0.1667, 0.5, 0.0689], ["C", 0.3333, 0.8333, 0.0689], ["C", 0.1667, 1.0, 0.0689], ["C", 0.3333, 0.3333, 0.0689], ["C", 0.5, 0.6667, 0.0689], ["C", 0.5, 0.1667, 0.0689], ["C", 0.6667, 0.5, 0.0689], ["C", 0.8333, 0.8333, 0.0689], ["C", 0.6667, 1.0, 0.0689], ["C", 0.8333, 0.3333, 0.0689], ["C", 0.0, 0.6667, 0.0689], ["C", 0.0, 0.1667, 0.0689], ["Si", 0.1667, 0.5, 0.1104], ["Si", 0.3333, 0.8333, 0.1104], ["Si", 0.1667, 1.0, 0.1104], ["Si", 0.3333, 0.3333, 0.1104], ["Si", 0.5, 0.6667, 0.1104], ["Si", 0.5, 0.1667, 0.1104], ["Si", 0.6667, 0.5, 0.1104], ["Si", 0.8333, 0.8333, 0.1104], ["Si", 0.6667, 1.0, 0.1104], ["Si", 0.8333, 0.3333, 0.1104], ["Si", 0.0, 0.6667, 0.1104], ["Si", 0.0, 0.1667, 0.1104], ["C", 0.1667, 0.6667, 0.1242], ["C", 0.3333, 0.0, 0.1242], ["C", 0.1667, 0.1667, 0.1242], ["C", 0.3333, 0.5, 0.1242], ["C", 0.5, 0.8333, 0.1242], ["C", 0.5, 0.3333, 0.1242], ["C", 0.6667, 0.6667, 0.1242], ["C", 0.8333, 0.0, 0.1242], ["C", 0.6667, 0.1667, 0.1242], ["C", 0.8333, 0.5, 0.1242], ["C", 0.0, 0.8333, 0.1242], ["C", 0.0, 0.3333, 0.1242], ["Si", 0.1667, 0.6667, 0.1656], ["Si", 0.3333, 0.0, 0.1656], ["Si", 0.1667, 0.1667, 0.1656], ["Si", 0.3333, 0.5, 0.1656], ["Si", 0.5, 0.8333, 0.1656], ["Si", 0.5, 0.3333, 0.1656], ["Si", 0.6667, 0.6667, 0.1656], ["Si", 0.8333, 0.0, 0.1656], ["Si", 0.6667, 0.1667, 0.1656], ["Si", 0.8333, 0.5, 0.1656], ["Si", 0.0, 0.8333, 0.1656], ["Si", 0.0, 0.3333, 0.1656], ["C", 1.0, 0.5, 0.1793], ["C", 0.1667, 0.8333, 0.1793], ["C", 0.0, 0.0, 0.1793], ["C", 0.1667, 0.3333, 0.1793], ["C", 0.3333, 0.6667, 0.1793], ["C", 0.3333, 0.1667, 0.1793], ["C", 0.5, 0.5, 0.1793], ["C", 0.6667, 0.8333, 0.1793], ["C", 0.5, 1.0, 0.1793], ["C", 0.6667, 0.3333, 0.1793], ["C", 0.8333, 0.6667, 0.1793], ["C", 0.8333, 0.1667, 0.1793], ["Si", 1.0, 0.5, 0.2208], ["Si", 0.1667, 0.8333, 0.2208], ["Si", 0.0, 0.0, 0.2208], ["Si", 0.1667, 0.3333, 0.2208], ["Si", 0.3333, 0.6667, 0.2208], ["Si", 0.3333, 0.1667, 0.2208], ["Si", 0.5, 0.5, 0.2208], ["Si", 0.6667, 0.8333, 0.2208], ["Si", 0.5, 1.0, 0.2208], ["Si", 0.6667, 0.3333, 0.2208], ["Si", 0.8333, 0.6667, 0.2208], ["Si", 0.8333, 0.1667, 0.2208], ["C", 0.1667, 0.6667, 0.2346], ["C", 0.3333, 0.0, 0.2346], ["C", 0.1667, 0.1667, 0.2346], ["C", 0.3333, 0.5, 0.2346], ["C", 0.5, 0.8333, 0.2346], ["C", 0.5, 0.3333, 0.2346], ["C", 0.6667, 0.6667, 0.2346], ["C", 0.8333, 0.0, 0.2346], ["C", 0.6667, 0.1667, 0.2346], ["C", 0.8333, 0.5, 0.2346], ["C", 0.0, 0.8333, 0.2346], ["C", 0.0, 0.3333, 0.2346], ["H", 0.1667, 0.6667, 0.2581], ["H", 0.3333, 0.0, 0.2581], ["H", 0.1667, 0.1667, 0.2581], ["H", 0.3333, 0.5, 0.2581], ["H", 0.5, 0.8333, 0.2581], ["H", 0.5, 0.3333, 0.2581], ["H", 0.6667, 0.6667, 0.2581], ["H", 0.8333, 0.0, 0.2581], ["H", 0.6667, 0.1667, 0.2581], ["H", 0.8333, 0.5, 0.2581], ["H", 0.0, 0.8333, 0.2581], ["H", 0.0, 0.3333, 0.2581], ["La", 0.9596, 0.0992, 0.8581], ["La", 0.5015, 0.1722, 0.6695], ["O", 0.4566, 0.0843, 0.8269], ["O", 0.5401, 0.8274, 0.6945], ["O", 0.8673, 0.2102, 0.6336], ["La", 0.574, 0.9664, 0.7361], ["O", 0.3184, 0.1631, 0.7152], ["O", 0.8424, 0.6575, 0.9639], ["O", 0.7046, 0.1639, 0.7014], ["La", 0.1799, 0.0976, 0.9339], ["La", 0.2243, 0.5914, 0.8607], ["La", 0.3579, 0.3795, 0.833], ["O", 0.3836, 0.5107, 0.8784], ["O", 0.9195, 0.1264, 0.8027], ["O", 0.0736, 0.8717, 0.9033], ["La", 0.7874, 0.0344, 0.6703], ["O", 0.4301, 0.795, 0.77], ["La", 0.5872, 0.64, 0.6743], ["O", 0.3861, 0.7809, 0.9008], ["O", 0.4392, 0.0934, 0.7513], ["O", 0.7636, 0.4407, 0.7519], ["O", 0.3417, 0.6583, 0.6366], ["O", 0.6673, 0.8269, 0.9629], ["La", 0.5942, 0.3763, 0.9286], ["O", 0.472, 0.7461, 0.8341], ["La", 0.252, 0.9901, 0.8629], ["O", 0.7749, 0.3715, 0.829], ["O", 0.7929, 0.8159, 0.8436], ["O", 0.3403, 0.9547, 0.7075], ["O", 0.9994, 0.3297, 0.6769], ["O", 0.6921, 0.3332, 0.9651], ["La", 0.5937, 0.277, 0.794], ["O", 0.9857, 0.9911, 0.9646], ["La", 0.1318, 0.1269, 0.776], ["O", 0.3665, 0.4787, 0.7064], ["B", 0.8164, 0.0876, 0.781], ["O", 0.9884, 0.0096, 0.6366], ["O", 0.998, 0.0673, 0.6946], ["O", 0.1097, 0.9032, 0.7689], ["La", 0.2709, 0.8461, 0.7939], ["O", 0.4421, 0.1642, 0.8928], ["La", 0.9123, 0.3399, 0.7265], ["O", 0.8062, 0.1402, 0.9634], ["O", 0.6052, 0.4119, 0.6891], ["La", 0.5692, 0.9414, 0.9356], ["O", 0.6973, 0.6204, 0.8967], ["La", 0.1459, 0.7123, 0.9319], ["O", 0.3396, 0.6914, 0.9621], ["La", 0.6499, 0.1869, 0.8663], ["O", 0.1695, 0.8236, 0.6393], ["O", 0.6081, 0.516, 0.8239], ["O", 0.7233, 0.0312, 0.8878], ["O", 0.484, 0.4876, 0.637], ["La", 0.2967, 0.7492, 0.6746], ["La", 0.3373, 0.5158, 0.9305], ["La", 0.5231, 0.4056, 0.7357], ["O", 0.1735, 0.1222, 0.8339], ["O", 0.0315, 0.3411, 0.8501], ["O", 0.1627, 0.3274, 0.9608], ["O", 0.4828, 0.0208, 0.9666], ["La", 0.989, 0.3885, 0.8034], ["B", 0.3574, 0.0663, 0.726], ["O", 0.7665, 0.9596, 0.7664], ["O", 0.1549, 0.758, 0.8402], ["O", 0.1333, 0.3398, 0.6343], ["O", 0.8405, 0.6757, 0.6379], ["La", 0.9546, 0.6832, 0.7441], ["O", 0.5475, 0.6058, 0.7585], ["B", 0.0025, 0.3419, 0.6459], ["La", 0.9378, 0.3031, 0.9272], ["O", 0.7664, 0.182, 0.7733], ["La", 0.2094, 0.2792, 0.6788], ["O", 0.3164, 0.1656, 0.6393], ["O", 0.171, 0.874, 0.9656], ["O", 0.0037, 0.4745, 0.6353], ["O", 0.0786, 0.3139, 0.7533], ["La", 0.8058, 0.6004, 0.8546], ["La", 0.8398, 0.509, 0.6702], ["O", 0.2489, 0.4798, 0.8067], ["O", 0.7733, 0.3719, 0.8977], ["La", 0.8353, 0.8014, 0.9319], ["La", 0.2983, 0.5475, 0.7558], ["O", 0.3675, 0.2015, 0.9643], ["O", 0.1341, 0.5106, 0.9081], ["O", 0.3721, 0.2939, 0.7821], ["O", 0.0535, 0.1703, 0.9036], ["O", 0.5106, 0.5062, 0.962], ["O", 0.0436, 0.6027, 0.7056], ["La", 0.6282, 0.7471, 0.7987], ["La", 0.5894, 0.765, 0.8745], ["O", 0.1017, 0.6113, 0.7719], ["O", 0.6743, 0.8333, 0.6375], ["O", 0.8393, 0.7123, 0.6986], ["O", 0.6743, 0.331, 0.6362], ["O", 0.0099, 0.5047, 0.9625], ["La", 0.0317, 0.8914, 0.6725], ["O", 0.5066, 0.9982, 0.6385]]}, "structure_after_r2scan": {"lattice_angstrom": [[9.228, 5.328, 0.0], [-9.228, 5.328, 0.0], [0.0, 0.0, 45.61]], "sites_fractional": [["Si", 0.0006, 0.4975, 0.5996], ["Si", 0.1678, 0.8312, 0.6034], ["Si", 0.9977, 0.0016, 0.6015], ["Si", 0.1624, 0.3342, 0.5988], ["Si", 0.3352, 0.663, 0.6015], ["Si", 0.3282, 0.1654, 0.6024], ["Si", 0.4966, 0.4943, 0.601], ["Si", 0.6648, 0.8276, 0.6018], ["Si", 0.5042, 0.9969, 0.6017], ["Si", 0.6624, 0.3275, 0.6002], ["Si", 0.8335, 0.6668, 0.6015], ["Si", 0.8359, 0.1723, 0.5975], ["C", 0.1675, 0.666, 0.5882], ["C", 0.334, 0.9989, 0.5893], ["C", 0.1643, 0.1667, 0.5874], ["C", 0.3322, 0.4975, 0.5868], ["C", 0.5, 0.8299, 0.5875], ["C", 0.4966, 0.3289, 0.5872], ["C", 0.6658, 0.6632, 0.5876], ["C", 0.8305, 0.999, 0.5876], ["C", 0.6657, 0.1644, 0.5861], ["C", 0.8325, 0.4984, 0.588], ["C", 0.0017, 0.8344, 0.5885], ["C", 0.0005, 0.3354, 0.5842], ["Si", 0.167, 0.6669, 0.5461], ["Si", 0.3334, 0.9997, 0.5467], ["Si", 0.1665, 0.1666, 0.5458], ["Si", 0.3333, 0.4997, 0.5456], ["Si", 0.5, 0.8326, 0.546], ["Si", 0.4989, 0.3322, 0.5459], ["Si", 0.6664, 0.666, 0.546], ["Si", 0.8323, 0.9992, 0.5458], ["Si", 0.6658, 0.1658, 0.5452], ["Si", 0.8331, 0.4998, 0.5459], ["Si", 0.0007, 0.8337, 0.5464], ["Si", 0.0003, 0.3341, 0.5441], ["C", 0.1667, 0.5, 0.5319], ["C", 0.3333, 0.8333, 0.5319], ["C", 0.1667, 1.0, 0.5319], ["C", 0.3333, 0.3333, 0.5319], ["C", 0.5, 0.6667, 0.5319], ["C", 0.5, 0.1667, 0.5319], ["C", 0.6667, 0.5, 0.5319], ["C", 0.8333, 0.8333, 0.5319], ["C", 0.6667, 1.0, 0.5319], ["C", 0.8333, 0.3333, 0.5319], ["C", 0.0, 0.6667, 0.5319], ["C", 0.0, 0.1667, 0.5319], ["Si", 0.1667, 0.5, 0.4904], ["Si", 0.3333, 0.8333, 0.4904], ["Si", 0.1667, 1.0, 0.4904], ["Si", 0.3333, 0.3333, 0.4904], ["Si", 0.5, 0.6667, 0.4904], ["Si", 0.5, 0.1667, 0.4904], ["Si", 0.6667, 0.5, 0.4904], ["Si", 0.8333, 0.8333, 0.4904], ["Si", 0.6667, 1.0, 0.4904], ["Si", 0.8333, 0.3333, 0.4904], ["Si", 0.0, 0.6667, 0.4904], ["Si", 0.0, 0.1667, 0.4904], ["C", 0.1667, 0.6667, 0.4766], ["C", 0.3333, 0.0, 0.4766], ["C", 0.1667, 0.1667, 0.4766], ["C", 0.3333, 0.5, 0.4766], ["C", 0.5, 0.8333, 0.4766], ["C", 0.5, 0.3333, 0.4766], ["C", 0.6667, 0.6667, 0.4766], ["C", 0.8333, 0.0, 0.4766], ["C", 0.6667, 0.1667, 0.4766], ["C", 0.8333, 0.5, 0.4766], ["C", 0.0, 0.8333, 0.4766], ["C", 0.0, 0.3333, 0.4766], ["Si", 0.1667, 0.6667, 0.4352], ["Si", 0.3333, 0.0, 0.4352], ["Si", 0.1667, 0.1667, 0.4352], ["Si", 0.3333, 0.5, 0.4352], ["Si", 0.5, 0.8333, 0.4352], ["Si", 0.5, 0.3333, 0.4352], ["Si", 0.6667, 0.6667, 0.4352], ["Si", 0.8333, 0.0, 0.4352], ["Si", 0.6667, 0.1667, 0.4352], ["Si", 0.8333, 0.5, 0.4352], ["Si", 0.0, 0.8333, 0.4352], ["Si", 0.0, 0.3333, 0.4352], ["C", 1.0, 0.5, 0.4215], ["C", 0.1667, 0.8333, 0.4215], ["C", 0.0, 0.0, 0.4215], ["C", 0.1667, 0.3333, 0.4215], ["C", 0.3333, 0.6667, 0.4215], ["C", 0.3333, 0.1667, 0.4215], ["C", 0.5, 0.5, 0.4215], ["C", 0.6667, 0.8333, 0.4215], ["C", 0.5, 1.0, 0.4215], ["C", 0.6667, 0.3333, 0.4215], ["C", 0.8333, 0.6667, 0.4215], ["C", 0.8333, 0.1667, 0.4215], ["Si", 1.0, 0.5, 0.38], ["Si", 0.1667, 0.8333, 0.38], ["Si", 0.0, 0.0, 0.38], ["Si", 0.1667, 0.3333, 0.38], ["Si", 0.3333, 0.6667, 0.38], ["Si", 0.3333, 0.1667, 0.38], ["Si", 0.5, 0.5, 0.38], ["Si", 0.6667, 0.8333, 0.38], ["Si", 0.5, 1.0, 0.38], ["Si", 0.6667, 0.3333, 0.38], ["Si", 0.8333, 0.6667, 0.38], ["Si", 0.8333, 0.1667, 0.38], ["C", 0.1667, 0.6667, 0.3662], ["C", 0.3333, 0.0, 0.3662], ["C", 0.1667, 0.1667, 0.3662], ["C", 0.3333, 0.5, 0.3662], ["C", 0.5, 0.8333, 0.3662], ["C", 0.5, 0.3333, 0.3662], ["C", 0.6667, 0.6667, 0.3662], ["C", 0.8333, 0.0, 0.3662], ["C", 0.6667, 0.1667, 0.3662], ["C", 0.8333, 0.5, 0.3662], ["C", 0.0, 0.8333, 0.3662], ["C", 0.0, 0.3333, 0.3662], ["H", 0.1667, 0.6667, 0.3427], ["H", 0.3333, 0.0, 0.3427], ["H", 0.1667, 0.1667, 0.3427], ["H", 0.3333, 0.5, 0.3427], ["H", 0.5, 0.8333, 0.3427], ["H", 0.5, 0.3333, 0.3427], ["H", 0.6667, 0.6667, 0.3427], ["H", 0.8333, 0.0, 0.3427], ["H", 0.6667, 0.1667, 0.3427], ["H", 0.8333, 0.5, 0.3427], ["H", 0.0, 0.8333, 0.3427], ["H", 0.0, 0.3333, 0.3427], ["Si", 0.9976, 0.4957, 0.9994], ["Si", 0.1686, 0.8432, 0.0008], ["Si", 0.9966, 0.9968, 0.0006], ["Si", 0.1613, 0.3283, 0.998], ["Si", 0.3324, 0.6712, 0.9992], ["Si", 0.3401, 0.1743, 0.0001], ["Si", 0.5026, 0.5011, 0.9984], ["Si", 0.6672, 0.8314, 0.9998], ["Si", 0.4976, 0.0076, 0.0016], ["Si", 0.6714, 0.334, 0.0008], ["Si", 0.8371, 0.6645, 1.0], ["Si", 0.8256, 0.1593, 0.9999], ["C", 0.1653, 0.6691, 0.0125], ["C", 0.3329, 0.0054, 0.0151], ["C", 0.1668, 0.1663, 0.0127], ["C", 0.3317, 0.5001, 0.0114], ["C", 0.5006, 0.8362, 0.0128], ["C", 0.5047, 0.338, 0.0139], ["C", 0.6683, 0.6659, 0.0129], ["C", 0.8314, 0.9975, 0.014], ["C", 0.6666, 0.1672, 0.015], ["C", 0.8359, 0.5002, 0.0143], ["C", 0.9989, 0.8329, 0.0144], ["C", 0.9969, 0.3289, 0.0128], ["Si", 0.1661, 0.667, 0.0546], ["Si", 0.3331, 0.0012, 0.0557], ["Si", 0.1666, 0.1666, 0.0547], ["Si", 0.3327, 0.4996, 0.0542], ["Si", 0.5003, 0.8338, 0.0548], ["Si", 0.501, 0.3343, 0.0551], ["Si", 0.667, 0.6662, 0.0548], ["Si", 0.8328, 0.9993, 0.0552], ["Si", 0.6668, 0.1669, 0.0556], ["Si", 0.8339, 0.5001, 0.0553], ["Si", 0.9996, 0.833, 0.0554], ["Si", 0.9993, 0.3321, 0.0546], ["C", 0.1667, 0.5, 0.0689], ["C", 0.3333, 0.8333, 0.0689], ["C", 0.1667, 1.0, 0.0689], ["C", 0.3333, 0.3333, 0.0689], ["C", 0.5, 0.6667, 0.0689], ["C", 0.5, 0.1667, 0.0689], ["C", 0.6667, 0.5, 0.0689], ["C", 0.8333, 0.8333, 0.0689], ["C", 0.6667, 1.0, 0.0689], ["C", 0.8333, 0.3333, 0.0689], ["C", 0.0, 0.6667, 0.0689], ["C", 0.0, 0.1667, 0.0689], ["Si", 0.1667, 0.5, 0.1104], ["Si", 0.3333, 0.8333, 0.1104], ["Si", 0.1667, 1.0, 0.1104], ["Si", 0.3333, 0.3333, 0.1104], ["Si", 0.5, 0.6667, 0.1104], ["Si", 0.5, 0.1667, 0.1104], ["Si", 0.6667, 0.5, 0.1104], ["Si", 0.8333, 0.8333, 0.1104], ["Si", 0.6667, 1.0, 0.1104], ["Si", 0.8333, 0.3333, 0.1104], ["Si", 0.0, 0.6667, 0.1104], ["Si", 0.0, 0.1667, 0.1104], ["C", 0.1667, 0.6667, 0.1242], ["C", 0.3333, 0.0, 0.1242], ["C", 0.1667, 0.1667, 0.1242], ["C", 0.3333, 0.5, 0.1242], ["C", 0.5, 0.8333, 0.1242], ["C", 0.5, 0.3333, 0.1242], ["C", 0.6667, 0.6667, 0.1242], ["C", 0.8333, 0.0, 0.1242], ["C", 0.6667, 0.1667, 0.1242], ["C", 0.8333, 0.5, 0.1242], ["C", 0.0, 0.8333, 0.1242], ["C", 0.0, 0.3333, 0.1242], ["Si", 0.1667, 0.6667, 0.1656], ["Si", 0.3333, 0.0, 0.1656], ["Si", 0.1667, 0.1667, 0.1656], ["Si", 0.3333, 0.5, 0.1656], ["Si", 0.5, 0.8333, 0.1656], ["Si", 0.5, 0.3333, 0.1656], ["Si", 0.6667, 0.6667, 0.1656], ["Si", 0.8333, 0.0, 0.1656], ["Si", 0.6667, 0.1667, 0.1656], ["Si", 0.8333, 0.5, 0.1656], ["Si", 0.0, 0.8333, 0.1656], ["Si", 0.0, 0.3333, 0.1656], ["C", 1.0, 0.5, 0.1793], ["C", 0.1667, 0.8333, 0.1793], ["C", 0.0, 0.0, 0.1793], ["C", 0.1667, 0.3333, 0.1793], ["C", 0.3333, 0.6667, 0.1793], ["C", 0.3333, 0.1667, 0.1793], ["C", 0.5, 0.5, 0.1793], ["C", 0.6667, 0.8333, 0.1793], ["C", 0.5, 1.0, 0.1793], ["C", 0.6667, 0.3333, 0.1793], ["C", 0.8333, 0.6667, 0.1793], ["C", 0.8333, 0.1667, 0.1793], ["Si", 1.0, 0.5, 0.2208], ["Si", 0.1667, 0.8333, 0.2208], ["Si", 0.0, 0.0, 0.2208], ["Si", 0.1667, 0.3333, 0.2208], ["Si", 0.3333, 0.6667, 0.2208], ["Si", 0.3333, 0.1667, 0.2208], ["Si", 0.5, 0.5, 0.2208], ["Si", 0.6667, 0.8333, 0.2208], ["Si", 0.5, 1.0, 0.2208], ["Si", 0.6667, 0.3333, 0.2208], ["Si", 0.8333, 0.6667, 0.2208], ["Si", 0.8333, 0.1667, 0.2208], ["C", 0.1667, 0.6667, 0.2346], ["C", 0.3333, 0.0, 0.2346], ["C", 0.1667, 0.1667, 0.2346], ["C", 0.3333, 0.5, 0.2346], ["C", 0.5, 0.8333, 0.2346], ["C", 0.5, 0.3333, 0.2346], ["C", 0.6667, 0.6667, 0.2346], ["C", 0.8333, 0.0, 0.2346], ["C", 0.6667, 0.1667, 0.2346], ["C", 0.8333, 0.5, 0.2346], ["C", 0.0, 0.8333, 0.2346], ["C", 0.0, 0.3333, 0.2346], ["H", 0.1667, 0.6667, 0.2581], ["H", 0.3333, 0.0, 0.2581], ["H", 0.1667, 0.1667, 0.2581], ["H", 0.3333, 0.5, 0.2581], ["H", 0.5, 0.8333, 0.2581], ["H", 0.5, 0.3333, 0.2581], ["H", 0.6667, 0.6667, 0.2581], ["H", 0.8333, 0.0, 0.2581], ["H", 0.6667, 0.1667, 0.2581], ["H", 0.8333, 0.5, 0.2581], ["H", 0.0, 0.8333, 0.2581], ["H", 0.0, 0.3333, 0.2581], ["La", 0.9203, 0.0609, 0.8587], ["La", 0.4769, 0.1403, 0.6683], ["O", 0.4184, 0.0519, 0.8273], ["O", 0.4871, 0.7822, 0.6957], ["O", 0.8633, 0.2097, 0.6333], ["La", 0.5356, 0.9284, 0.7355], ["O", 0.2819, 0.1211, 0.7119], ["O", 0.8491, 0.6621, 0.9637], ["O", 0.6777, 0.13, 0.7018], ["La", 0.1789, 0.0737, 0.9329], ["La", 0.1943, 0.557, 0.8615], ["La", 0.324, 0.3407, 0.8339], ["O", 0.3539, 0.4719, 0.8794], ["O", 0.8701, 0.086, 0.8047], ["O", 0.0565, 0.8405, 0.9039], ["La", 0.7689, 0.0245, 0.6677], ["O", 0.3928, 0.7538, 0.7701], ["La", 0.5559, 0.6211, 0.6752], ["O", 0.3681, 0.7454, 0.9018], ["O", 0.4023, 0.0597, 0.7495], ["O", 0.7268, 0.4042, 0.7529], ["O", 0.3397, 0.6552, 0.6372], ["O", 0.6647, 0.8226, 0.9632], ["La", 0.5771, 0.3608, 0.9295], ["O", 0.4435, 0.7126, 0.835], ["La", 0.2111, 0.9495, 0.8616], ["O", 0.7352, 0.3289, 0.8292], ["O", 0.763, 0.7795, 0.8438], ["O", 0.2987, 0.9089, 0.7072], ["O", 0.9889, 0.3168, 0.6773], ["O", 0.6871, 0.3349, 0.9654], ["La", 0.5569, 0.2408, 0.794], ["O", 0.9858, 0.9838, 0.9647], ["La", 0.0867, 0.0843, 0.778], ["O", 0.3307, 0.438, 0.7076], ["B", 0.774, 0.0506, 0.7816], ["O", 0.9914, 0.0109, 0.6374], ["O", 0.9646, 0.0387, 0.695], ["O", 0.0647, 0.8591, 0.7704], ["La", 0.2258, 0.7958, 0.7933], ["O", 0.398, 0.1242, 0.893], ["La", 0.8811, 0.3087, 0.727], ["O", 0.8017, 0.1348, 0.9644], ["O", 0.5766, 0.3745, 0.69], ["La", 0.5448, 0.9157, 0.9365], ["O", 0.6801, 0.5961, 0.8982], ["La", 0.1182, 0.686, 0.9341], ["O", 0.3332, 0.685, 0.9626], ["La", 0.6081, 0.147, 0.8671], ["O", 0.167, 0.8215, 0.6401], ["O", 0.5733, 0.4743, 0.8257], ["O", 0.6916, 0.9956, 0.8887], ["O", 0.4864, 0.4836, 0.6364], ["La", 0.2442, 0.698, 0.6752], ["La", 0.3206, 0.501, 0.9321], ["La", 0.4817, 0.3601, 0.7349], ["O", 0.1321, 0.0841, 0.8337], ["O", 0.9935, 0.3045, 0.8522], ["O", 0.1522, 0.3176, 0.9613], ["O", 0.4858, 0.0244, 0.9663], ["La", 0.9517, 0.3514, 0.8049], ["B", 0.3197, 0.0257, 0.7241], ["O", 0.7293, 0.9241, 0.7666], ["O", 0.1086, 0.71, 0.8402], ["O", 0.1294, 0.3373, 0.6347], ["O", 0.8399, 0.6696, 0.6377], ["La", 0.9079, 0.6451, 0.7442], ["O", 0.5136, 0.5588, 0.761], ["B", 0.9969, 0.3368, 0.6462], ["La", 0.9192, 0.2742, 0.9263], ["O", 0.7241, 0.1439, 0.7736], ["La", 0.1806, 0.2424, 0.6777], ["O", 0.3131, 0.1636, 0.6386], ["O", 0.1751, 0.8694, 0.9651], ["O", 0.0016, 0.4736, 0.6366], ["O", 0.038, 0.2753, 0.756], ["La", 0.7767, 0.5626, 0.8552], ["La", 0.8074, 0.4866, 0.6692], ["O", 0.2137, 0.4471, 0.8093], ["O", 0.7378, 0.3341, 0.8974], ["La", 0.8291, 0.8003, 0.9313], ["La", 0.266, 0.5036, 0.7575], ["O", 0.3583, 0.1982, 0.9643], ["O", 0.1102, 0.4858, 0.9088], ["O", 0.3243, 0.2549, 0.7821], ["O", 0.0119, 0.111, 0.905], ["O", 0.506, 0.5027, 0.9621], ["O", 0.0015, 0.5682, 0.706], ["La", 0.5957, 0.7126, 0.7994], ["La", 0.5603, 0.7253, 0.8753], ["O", 0.0605, 0.569, 0.772], ["O", 0.6688, 0.8202, 0.638], ["O", 0.805, 0.6852, 0.6983], ["O", 0.6554, 0.313, 0.6358], ["O", 0.9984, 0.4865, 0.9635], ["La", 0.0033, 0.8654, 0.6728], ["O", 0.5244, 0.0004, 0.6375]]}, "definitions": "The barrier for holes is the channel's valence edge less the insulator's, and that for electrons is the insulator's conduction edge less the channel's. By our own rule, the glass's valence edge passes over one filled level for every 20 anions, which in oxides usually puts it 0.2 to 0.7 eV under the highest, and with nitrogen can put it further. Its conduction edge passes over up to as many empty levels that are spread over fewer than ten atoms.", "run_times": ["r²SCAN and HSE06 on the channel's crystal (8 atoms): 8 s on 16 vCPUs (Intel Xeon).", "melt, quench and vibrations of the glass with PET-MAD, 6 runs (95 atoms): 831 to 1,087 s each on 4 vCPUs (Intel Xeon).", "r²SCAN relaxation of the glass in the DFT code, 6 runs (95 atoms): 222 to 723 s each on 16 vCPUs (AMD EPYC, Intel Xeon).", "levels of the glass in the DFT code, once with HSE06 and twice with dielectric-dependent PBE0, 6 runs (95 atoms): 248 to 465 s each on 16 vCPUs (AMD EPYC, Intel Xeon).", "melt and quench of the insulator on the channel with PET-MAD, 10 runs (265 atoms): 661 to 1,775 s each on 16 vCPUs (AMD EPYC, Intel Xeon).", "r²SCAN relaxation of the stack in the DFT code, 10 runs (361 atoms): 255 to 713 s each on 16 vCPUs (AMD EPYC, Intel Xeon)."]}